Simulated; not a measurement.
{"formula": "ScNi2Cu", "space_group": "I4/mmm", "property": "orbital make-up of the electronic states", "method": {"name": "r²SCAN, with Löwdin's projections of the states", "program": "our DFT code", "known_error": "In our tests on 61 crystals, our DFT code and VASP agreed within 0.05 eV on a centre and 1 point on a share nine times in ten, but another choice of orbitals often changes a share by 10 to 60% of itself, and typically moves a centre by 0.1 eV, or by 0.3 for an early metal's d and 0.7 for a metal's p."}, "notes": ["Our DFT code projects the states on free atoms' orbitals, made orthogonal by Löwdin's method, and our own script averages over energy, so counts and shares are approximate.", "A shell's centre is the mean energy of the middle 80% of its filled states, over all its element's atoms, and its marks are the means around their 10% and 90% points. Its count includes its share of the bonds, so a formally empty shell has one too.", "Energies are from the Fermi level, and states are counted down to −12 eV, or −17 for Sc 3d. A shell may have gaps between its marks, so its centre is a mean and needn't be a level. Weight in a distant band can pull a mark far out, and the centre too.", "Densities of states are of both spins, and are converged to about 5%, except beside narrow peaks and in dips. Those at the Fermi level are averaged over about 0.1 eV, so beside a steep edge they take in its tail.", "The rest of the states lies in shells that aren't named, such as most elements' outer s, or in no orbital, as between the atoms. Most metals' empty p shells aren't projected on, so their neighbours' counts and shares take in part of that weight.", "The d shell of Sc is wide enough to take in part of the neighbours' states, so its weight in the filled states and at the Fermi level can be too high."], "values": {"filled_shells": {"Sc 3d": {"electrons_per_atom": 2.1, "centre_eV": -2.46, "lower_mark_eV": -4.4, "upper_mark_eV": -0.5}, "Ni 3d": {"electrons_per_atom": 8.9, "centre_eV": -1.64, "lower_mark_eV": -3.2, "upper_mark_eV": -0.8}, "Cu 3d": {"electrons_per_atom": 9.7, "centre_eV": -3.08, "lower_mark_eV": -3.9, "upper_mark_eV": -1.4}}, "states_at_the_fermi_level_per_eV_per_atom": 0.33, "mean_states_per_eV_per_atom_in_ranges_from_the_fermi_level": {"−1.5 to 0 eV": 1.76, "−0.3 to 0 eV": 0.44, "0 to 0.3 eV": 0.3, "0 to 1.5 eV": 0.46}, "shares_at_the_fermi_level_percent": {"Ni 3d": 33, "Sc 3d": 28, "Cu 3d": 5, "the rest": 35}, "states_at_the_fermi_level_per_eV_per_atom_of_its_element": {"Sc 3d": 0.36, "Ni 3d": 0.22, "Cu 3d": 0.062}}, "structure": {"cell": {"a": 3.853, "c": 6.923}, "sites": [["Sc", "2a", 0, 0, 0], ["Ni", "4d", 0, 0.5, 0.25], ["Cu", "2b", 0, 0, 0.5]], "relaxed_in": "r²SCAN", "starting_structure": "a calculated one from the Alexandria database"}, "ground_state": {"method": "r²SCAN", "program": "our DFT code", "energy_above_hull_meV_per_atom": 82, "magnetic_order": "none"}, "notes_on_the_results": {"notes": ["Within 1.5 eV of the Fermi level the density of states, per eV and atom and averaged over about 0.1 eV, is highest (3.27) at the lower end of that range. Within 1.5 eV of the Fermi level it is lowest (0.29) at +0.15 eV."]}, "run_times": {"this_property": ["Our DFT code, r²SCAN single point with density of states (4 atoms, 11×11×11 k-mesh, 20×20×20 k-mesh for the density of states): 39 s on 4 vCPUs (Intel Xeon)."]}}